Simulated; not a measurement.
{"formula": "Sc2MnPd", "space_group": "P4/mmm", "property": "optical response and colour of a metal", "method": {"name": "r²SCAN", "program": "dft", "known_error": "In our tests on 21 metals, its reflectance near 633 nm missed the measured one by 4 percentage points in the median, but by 19 to 28 in copper, TiN and AuAl₂, and in an earlier test by 38 in VN."}, "notes": ["The spectrum is that of independent particles, without local fields or spin–orbit coupling. The free electrons' damping isn't calculated, but taken as 0.1 eV. The transitions between bands are smeared by 0.1 eV, and their lifetimes, which would smooth peaks and dips, are left out.", "A reflectance is a flat surface's at normal incidence, and the colour is that of its mirror reflection in daylight. They and ε are means over polarisations. The film is free-standing and has that mean ε, and the sunlight is AM1.5G. The sphere is far smaller than the wavelength, and a value for a range is a mean over photon energy. The dip is the lowest clear local minimum from 390 to 750 nm, and its place is only rough.", "These are the figures of the magnetic order that is given, and can change much with that order. The plasma energy and colour can be far off if the moments are false.", "The lowest plasmon is taken as the first energy at which ε₁ rises through zero with an ε₂ under 2, or under 5 if that zero is sharp. The strongest peak of energy loss can lie far higher. Over 8 eV ε₁ often grazes zero, so the plasmon can be many eV wide, and another zero could have counted. Its energy hasn't been tested against measurement.", "The remaining notes are on the crystal's structure and ground state.", "r²SCAN can give a metal moments that are too large, or that the real one lacks, and can choose the wrong order."], "structure": {"cell": {"a": 3.371, "c": 6.494}, "sites": [["Sc", "2g", 0, 0, 0.2539], ["Mn", "1c", 0.5, 0.5, 0], ["Pd", "1d", 0.5, 0.5, 0.5]], "relaxed_in": "r²SCAN", "starting_structure": "a calculated one from the Alexandria database"}, "values": {"unscreened_plasma_energy_of_free_electrons_eV": 5.23, "least_unscreened_plasma_energy_over_polarisations_eV": 5.01, "polarisation_of_plasmon_and_onset": "none, as they are those of the mean ε", "lowest_plasmon_eV": 12.64, "interband_onset_eV": null, "reflectance_percent": {"450 nm": 34, "550 nm": 42, "633 nm": 58, "650 nm": 59}, "permittivity_at_633_nm": {"ε1": -5.8, "ε2": 9.5}, "dip_in_reflectance": {"wavelength_nm": 420, "reflectance_percent": 31}, "interband_ε2": {"0.5 eV": 30, "0.75 eV": 17, "1 eV": 19, "1.25 eV": 18, "1.5 eV": 17, "2 eV": 8.6, "3 eV": 7.2, "5 eV": 8.7}, "plasmonic_quality_−ε1/ε2_at_633_nm": 0.61, "colour_CIELAB": {"L*": 73, "a*": 7, "b*": 13, "C*": 15}, "sunlight_absorbed_by_an_opaque_piece_percent": 42, "daylight_through_a_10_nm_film_percent": 46, "width_of_hyperbolic_range_eV": 0.0, "absorption_of_a_small_sphere_in_water_um2_per_um3": {"400 to 700 nm": 26, "700 to 1350 nm": 7.1}, "mean_interband_ε2_from_800_to_2500_nm": 19}, "ground_state": {"method": "r²SCAN", "program": "dft", "energy_above_hull_meV_per_atom": 50, "magnetic_order": "ferromagnetic"}, "notes_on_the_results": {"notes": ["The free electrons' plasma energy is 5.23 eV (5.3 across c and 5.0 along c). The mean ε₁ first rises through zero at 2.55 eV, but with an ε₂ of 7.7 that is too damped to count as a plasmon. The lowest zero that is sharp, or has little loss, is the plasmon at 12.64 eV.", "Up to 8 eV, the mean ε₂ of the transitions between bands has a local peak of 11 at 4.6 eV. It is already over 1 at 0.3 eV, the lowest energy that is looked at, so no onset is given. A clear window, in which it stays under 1 just above the plasmon, is looked for only where the plasmon lies under 5 eV.", "At 633 nm, depending on the polarisation, it reflects 59% across c and 56% along c, a contrast of 3 points.", "The absorption of a small sphere of it in water has no strong, clear peak between 0.5 and 5 eV, but rises to 58 μm² per μm³ by 5 eV. The sphere's plasmon needs ε₁ near −3.5 and a small ε₂.", "From 2.47 eV to 2.71 eV, ε₁ is negative for one polarisation and positive for another, and that is the widest of several such stretches. But to count as hyperbolic it has to be larger in size than ε₂ in both, and no such range is 0.05 eV wide. Within that stretch it comes nearest at 2.58 eV, where ε is 0.64 + 7.0i across c and −0.71 + 8.6i along c."]}, "run_times": {"this_property": ["r²SCAN single point with independent-particle optics (4 atoms, 2,744 k-points, 75 bands, k·p interpolation between the k-points, spin-polarised): 2.2 min on 4 vCPUs (Intel Xeon)."]}}